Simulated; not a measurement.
{"formula": "Zr3Ni2RhZn3", "space_group": "P-62m", "property": "Bader charges", "method": {"name": "r²SCAN, with Bader's analysis of the density", "program": "our DFT code", "known_error": "In our tests on over 100 crystals, our DFT code's and VASP's mean charges of an element differed by 0.01 e in the median, and by about 0.3 e at most, in perchlorates, where our DFT code's match a calculation with all the electrons."}, "notes": ["A Bader charge is not an oxidation state: in a salt it's usually smaller, and in an alloy it also counts how the atoms share the space.", "Our own script averages the atoms' charges, and gives any maximum of the density on a bond between two like atoms of a non-metal or metalloid to those atoms.", "Electrons between the atoms, as in an electride, count as an atom's unless the density has a maximum there."], "structure": {"cell": {"a": 7.054, "c": 3.301}, "sites": [["Zr", "3f", 0.3941, 0, 0], ["Ni", "2d", "1/3", "2/3", 0.5], ["Rh", "1a", 0, 0, 0], ["Zn", "3g", 0.7192, 0, 0.5]], "relaxed_in": "r²SCAN", "starting_structure": "a calculated one from the Open Quantum Materials Database"}, "values": {"mean_charges_e": {"Zr": 1.54, "Ni": -1.29, "Rh": -1.08, "Zn": -0.31}, "mean_basin_volumes_Å3": {"Zr": 14.2, "Ni": 17.5, "Rh": 19.4, "Zn": 15.1}}, "ground_state": {"method": "r²SCAN", "program": "our DFT code", "energy_above_hull_meV_per_atom": 36, "magnetic_order": "none"}, "run_times": {"this_property": ["Our DFT code, r²SCAN single point with Bader charges (9 atoms, 735 k-points): 40 s on 4 vCPUs (AMD EPYC)."]}}